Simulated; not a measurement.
{"material": "amorphous In₇₀Zn₁₃Hf₁₀Sn₇ oxide", "family": "amorphous oxide semiconductors", "design": {"base": "In", "second": "Zn", "second_percent": 13, "third": "Sn", "third_percent": 7, "fourth": "Hf", "fourth_percent": 10}, "nominal_atomic_percent": {"Hf": 3.97, "In": 27.78, "O": 60.32, "Sn": 2.78, "Zn": 5.16}, "method": "One cell of this glass, which learned potentials quenched from the melt and DFT then relaxed. One cell's values scatter about the glass's. Springs kept the hot anions from pairing. So fast a quench leaves more disorder than a real glass has, and the composition may really crystallise or unmix. VASP then calculated the cells in r²SCAN+rVV10 at one k-point, without spin. A cell counts as relaxed if no force is over 0.15 eV/Å. A learned potential proposes how the ions follow a strain or a field, and directions in which it slides are pinned. That can leave one cell's modulus a fifth too high. The moduli are Voigt's averages, an upper bound. Neighbours are counted within 1.32 times the cation's usual distance to its three nearest anions, and their means are over the cations. The mean bond length averages each kind of bond's median. The formation energy is from the elements' crystals and molecules, whose runs had their own cutoff and k-meshes, with no correction. The electrons' responses are plain r²SCAN's. ε∞ is from our DFT code, by perturbation theory on a 3×3×3 mesh, with the cells as VASP had relaxed them. The ions' part of κ is VASP's, with Born charges from a finite field at one k-point. The spectrum is VASP's, of independent electrons on a 3×3×3 mesh, with the empty bands raised by HSE06's shift. Tauc's line is fitted where α is 30,000 to 200,000 per cm, and no gap is given where it ends well below the cells' lowest transitions. The index is at 633 nm, from our DFT code's ε∞, with that spectrum's dispersion.", "check_against_measurements": {"summary": "Against measurements on dense films and bulk glasses of oxides and oxynitrides, this method's mean error, and its root-mean-square error in a change, were: density 1% low and 5% (45 cases); Young's modulus 18% low and 21% (29 cases); index 1% high and 3% (34 cases); dielectric constant κ 3% low and 37% (76 cases); Tauc gap 13% low and 23% (31 cases, and 1 with no value). Over amorphous materials of all sorts, they were 1% high and 2% for 50 bond lengths, and 1% high and 13% for 53 coordination numbers. No formation energy or thermal conductivity was compared. Those cases had ε∞ from VASP's finite field at one k-point, so the index and κ with our DFT code's ε∞ haven't been compared with measurements.", "properties": {"density": {"bar": "met", "least_change_taken_as_resolved": "12%"}, "Young's modulus": {"bar": "missed, with an error in a change of 21% (23% among films), against a bar of 11% and 64% for predicting no change", "least_change_taken_as_resolved": "26%"}, "refractive index": {"bar": "missed, with an error in a change of 4.1% among films, against a bar of 3.5% and 19% for predicting no change", "least_change_taken_as_resolved": "7%"}, "dielectric constant κ": {"bar": "missed, with an error in a change of 37% (45% among films), against a bar of 15% and 90% for predicting no change", "least_change_taken_as_resolved": "57%"}, "mean bond length": {"bar": "missed, with an error in a change of 2.7% among films, against a bar of 2% and 22% for predicting no change", "least_change_taken_as_resolved": "4%"}, "mean coordination number": {"bar": "missed, with an error in a change of 13% (15% among films), against a bar of 10% and 69% for predicting no change", "least_change_taken_as_resolved": "17%"}}}, "atoms_in_the_cell": {"Hf": 4, "In": 28, "O": 61, "Sn": 3, "Zn": 5}, "density_g_per_cm3": 7.129, "youngs_modulus_gpa": 121.351, "mean_coordination": 5.575, "mean_bond_length_angstrom": 2.138, "formation_energy_ev_per_atom": -1.99, "static_dielectric_constant": 16.454, "refractive_index": 2.167, "bulk_modulus_gpa": 120.78, "shear_modulus_gpa": 45.533, "electronic_dielectric_constant": 4.456, "hse06_gap_between_levels_at_gamma_ev": 2.223, "failures": [], "structure_from_the_learned_potential": {"cubic_cell_side_angstrom": 10.951, "positions_angstrom": {"Hf": [[5.175, 2.479, 0.256], [7.927, 5.784, 3.758], [5.008, 4.654, 8.794], [1.853, 1.248, 0.198]], "In": [[5.267, 8.477, 3.764], [9.4, 3.076, 3.438], [0.278, 4.352, 5.588], [0.126, 7.702, 7.108], [2.514, 6.119, 10.362], [4.084, 0.903, 3.16], [6.883, 2.632, 5.893], [5.087, 6.04, 1.682], [7.783, 4.692, 0.272], [8.779, 9.92, 9.054], [6.166, 10.462, 6.225], [7.889, 10.686, 3.356], [10.54, 8.853, 3.684], [7.896, 1.9, 8.85], [8.185, 5.183, 7.625], [3.046, 6.748, 6.989], [8.196, 8.136, 1.345], [3.75, 3.13, 5.56], [2.234, 8.984, 1.819], [1.602, 9.432, 9.47], [0.933, 1.011, 3.881], [9.864, 0.291, 6.007], [5.158, 9.964, 0.648], [10.917, 5.741, 1.932], [0.377, 4.183, 9.373], [9.862, 6.991, 9.739], [2.755, 9.889, 5.819], [9.848, 0.574, 1.009]], "O": [[7.444, 3.718, 4.129], [4.367, 10.2, 7.269], [2.045, 8.575, 7.477], [5.282, 2.189, 4.515], [1.062, 7.425, 2.886], [5.381, 0.634, 10.218], [6.041, 3.916, 1.467], [5.642, 1.178, 1.828], [4.495, 5.444, 10.684], [1.098, 0.302, 6.218], [10.627, 2.369, 4.92], [7.483, 6.174, 5.807], [3.287, 5.452, 2.457], [7.007, 9.116, 4.821], [9.971, 8.895, 5.782], [2.653, 0.285, 9.411], [6.788, 5.844, 9.131], [3.26, 2.552, 0.982], [7.261, 9.124, 7.643], [8.474, 0.562, 10.406], [8.397, 1.594, 2.345], [0.821, 2.186, 9.724], [3.531, 5.175, 5.385], [6.765, 3.288, 9.973], [9.286, 0.594, 7.889], [0.749, 6.286, 8.949], [4.483, 10.342, 4.536], [3.223, 1.838, 7.029], [4.216, 8.137, 1.986], [0.519, 1.732, 1.82], [8.96, 7.442, 3.376], [1.067, 4.684, 3.51], [2.634, 2.26, 3.847], [9.299, 4.82, 9.704], [1.169, 6.35, 5.817], [8.382, 3.218, 7.252], [3.4, 7.821, 4.998], [9.581, 5.015, 4.637], [9.35, 9.741, 1.955], [4.287, 2.838, 9.347], [5.105, 6.886, 7.446], [5.865, 6.397, 3.79], [1.198, 4.793, 0.441], [6.239, 1.261, 7.572], [9.215, 6.937, 7.689], [7.156, 6.334, 1.461], [3.14, 5.283, 8.452], [2.128, 8.053, 10.899], [9.995, 7.153, 0.78], [1.627, 9.938, 3.707], [4.976, 8.565, 10.095], [0.741, 10.48, 0.291], [7.703, 0.738, 5.268], [0.687, 3.554, 7.393], [5.55, 4.088, 6.851], [9.119, 4.587, 2.004], [10.01, 10.896, 4.002], [3.274, 10.796, 1.402], [7.97, 8.262, 10.114], [10.602, 8.919, 8.901], [6.609, 9.45, 2.106]], "Sn": [[2.382, 6.282, 4.04], [4.366, 0.927, 8.444], [6.266, 7.823, 8.876]], "Zn": [[8.172, 8.026, 6.053], [2.314, 3.751, 2.186], [5.528, 5.834, 5.719], [6.521, 2.616, 2.857], [1.345, 1.737, 7.651]]}}, "structure_relaxed_by_dft": {"cubic_cell_side_angstrom": 10.918, "positions_angstrom": {"Hf": [[5.188, 2.449, 0.261], [7.898, 5.77, 3.742], [5.022, 4.637, 8.768], [1.876, 1.246, 0.218]], "In": [[5.236, 8.456, 3.759], [9.377, 3.065, 3.419], [0.268, 4.348, 5.583], [0.119, 7.746, 7.056], [2.524, 6.086, 10.354], [4.07, 0.926, 3.152], [6.849, 2.625, 5.87], [5.069, 6.022, 1.68], [7.777, 4.695, 0.253], [8.739, 9.895, 9.02], [6.149, 10.439, 6.197], [7.829, 10.689, 3.289], [10.49, 8.844, 3.663], [7.898, 1.916, 8.819], [8.189, 5.173, 7.545], [2.99, 6.682, 7.014], [8.168, 8.112, 1.327], [3.708, 3.117, 5.59], [2.194, 8.981, 1.808], [1.598, 9.389, 9.452], [0.939, 1.013, 3.885], [9.804, 0.329, 5.955], [5.122, 9.902, 0.645], [10.888, 5.731, 1.922], [0.418, 4.16, 9.331], [9.847, 6.959, 9.685], [2.76, 9.864, 5.823], [9.846, 0.581, 1.001]], "O": [[7.43, 3.717, 4.126], [4.375, 10.128, 7.269], [2.048, 8.554, 7.462], [5.242, 2.214, 4.5], [1.044, 7.414, 2.88], [5.395, 0.597, 10.194], [6.024, 3.908, 1.456], [5.663, 1.149, 1.839], [4.511, 5.44, 10.644], [1.076, 0.284, 6.197], [10.581, 2.366, 4.921], [7.418, 6.173, 5.785], [3.26, 5.447, 2.443], [6.979, 9.103, 4.786], [9.912, 8.918, 5.75], [2.675, 0.255, 9.425], [6.812, 5.813, 9.091], [3.28, 2.538, 1.004], [7.22, 9.093, 7.613], [8.472, 0.583, 10.369], [8.387, 1.616, 2.29], [0.824, 2.147, 9.682], [3.49, 5.156, 5.376], [6.739, 3.295, 9.928], [9.258, 0.592, 7.85], [0.779, 6.272, 8.915], [4.468, 10.335, 4.535], [3.208, 1.761, 7.005], [4.18, 8.131, 1.981], [0.55, 1.753, 1.817], [8.94, 7.421, 3.354], [1.045, 4.678, 3.514], [2.613, 2.278, 3.851], [9.301, 4.774, 9.655], [1.148, 6.355, 5.801], [8.37, 3.205, 7.207], [3.405, 7.802, 4.997], [9.532, 5.029, 4.672], [9.314, 9.716, 1.921], [4.286, 2.802, 9.334], [5.054, 6.779, 7.487], [5.837, 6.374, 3.763], [1.202, 4.752, 0.446], [6.234, 1.254, 7.55], [9.208, 6.926, 7.635], [7.137, 6.312, 1.454], [3.111, 5.188, 8.449], [2.12, 8.014, 10.878], [9.963, 7.122, 0.756], [1.626, 9.912, 3.707], [4.932, 8.504, 10.06], [0.766, 10.432, 0.342], [7.674, 0.753, 5.214], [0.733, 3.534, 7.359], [5.504, 4.052, 6.824], [9.088, 4.591, 2.011], [9.974, 10.898, 3.943], [3.263, 10.788, 1.402], [7.935, 8.234, 10.075], [10.566, 8.909, 8.88], [6.576, 9.401, 2.093]], "Sn": [[2.363, 6.282, 4.032], [4.366, 0.897, 8.431], [6.24, 7.784, 8.847]], "Zn": [[8.133, 8.015, 6.018], [2.289, 3.731, 2.2], [5.468, 5.805, 5.683], [6.491, 2.634, 2.857], [1.325, 1.686, 7.653]]}}, "run_times": ["r²SCAN response to a field in our DFT code, 4 runs (100 to 101 atoms): 32 to 34 s each on one H100."]}